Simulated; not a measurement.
{"formula": "BaC2", "space_group": "C2/c", "property": "elastic stiffness", "method": {"name": "r²SCAN, from the stresses under strains of about 1% with the atoms relaxed, at 0 K", "program": "dft", "known_error": "In our tests of r²SCAN on semiconductors and insulators without moments, the bulk modulus was typically 6% from the measured one (167 crystals), and the shear modulus 4%, mostly too high (57)."}, "notes": ["The constants are the independent ones, in Voigt's notation, with x along a and y in the plane of a and b.", "The first three moduli are a polycrystal's, as Hill's means of Reuss's and Voigt's bounds, and they give the sound speeds and the Debye temperature. The hydrostatic bulk modulus is a single crystal's, in the limit of zero pressure. The minimum conductivity is Cahill's estimate of what vibrations alone would carry in the same solid fully disordered, at high temperature, and isn't the crystal's.", "An elastically stable crystal can still have unstable vibrations.", "The remaining notes are on the crystal's structure and ground state.", "The gap in r²SCAN is typically 20 to 30% too narrow, by our tests."], "caution": "Some of these results are doubtful; see the notes after them.", "values": {"bulk_modulus_GPa": 41.2, "shear_modulus_GPa": 10.2, "young_modulus_GPa": 28.4, "poisson_ratio": 0.39, "elastically_stable": true, "elastic_constants_GPa": {"C11": 59.2, "C12": 30.9, "C13": 26.0, "C22": 53.2, "C23": 49.5, "C33": 56.4, "C44": 30.6, "C55": 8.7, "C66": 9.2, "C15": 4.2, "C25": 3.4, "C35": 3.7, "C46": 6.5}, "density_g_per_cm3": 3.82, "hydrostatic_bulk_modulus_GPa": 39.9, "bulk_modulus_bounds_GPa": [39.9, 42.4], "shear_modulus_bounds_GPa": [6.6, 13.9], "universal_anisotropy_index": 5.5, "bulk_over_shear_modulus": 4.02, "young_moduli_along_x_y_z_GPa": [39.9, 8.4, 10.1], "linear_compressibilities_along_x_y_z_per_TPa": [11.5, 3.23, 10.4], "longitudinal_sound_speed_km_per_s": 3.79, "transverse_sound_speed_km_per_s": 1.64, "mean_sound_speed_km_per_s": 1.85, "debye_temperature_K": 193, "minimum_lattice_thermal_conductivity_W_per_m_K": 0.48}, "measured": ["Measured on BaC2 (tetragonal, I4/mmm): density 3.895 g/cm³ (X-ray).", "Measured on BaC2 (I4/mmm): density 3.9 g/cm³ (X-ray density)."], "structure": {"cell": {"a": 7.572, "b": 4.78, "c": 8.185, "beta": 108.81}, "sites": [["Ba", "4e", 0, 0.1864, 0.25], ["C", "8f", 0.2323, 0.3495, 0.9472]], "relaxed_in": "r²SCAN", "starting_structure": "a calculated one from the Materials Project"}, "ground_state": {"method": "r²SCAN", "program": "dft", "energy_above_hull_meV_per_atom": 44, "magnetic_order": "none"}, "notes_on_the_results": {"notes": ["The crystal is so anisotropic that its polycrystal's shear modulus, and what follows from that, is only a rough guide."]}, "run_times": {"this_property": ["r²SCAN relaxation in a fixed cell for the elastic constants, 5 runs (6 atoms, 147 k-points): from 9 s (1 step) to 11 s (4 steps) on 4 vCPUs (AMD EPYC), summing to 53 s.", "r²SCAN relaxation in a fixed cell for the elastic constants, 4 runs (6 atoms, 147 k-points, 5 steps): 8 to 11 s each on 16 vCPUs (AMD EPYC), summing to 37 s.", "Together these used 13 vCPU-minutes."]}}